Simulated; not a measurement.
{"formula": "W2TeSe2S", "space_group": "P3m1", "property": "refractive index and optical absorption", "method": {"name": "r²SCAN+rVV10 by independent particles, moved to HSE06's gap, without excitons, local fields, phonons or spin–orbit coupling", "program": "dft", "known_error": "In our test on PbTe, whose gap spin–orbit coupling nearly closes, this method falsely made it a solar cell of 28% efficiency."}, "notes": ["Local fields would lower the index and the absorption most for light polarised perpendicular to its layers. In our tests on four layered semiconductors, that index less the one within the layers was 0.2 to 0.6 too high, so a large birefringence may be half the real one, and a small one many times too small or of the wrong sign. If p, d or f levels of W and Te form a band edge, spin–orbit coupling mixes them, which can brighten a weak or forbidden transition, though not one that parity forbids, and can shrink the spread between polarisations."], "caution": "Some of these results are doubtful; see the notes after them.", "structure": {"cell": {"a": 3.318, "c": 26.561}, "sites": [["W", "1a", 0, 0, 0], ["W", "1a", 0, 0, 0.4857], ["W", "1b", "1/3", "2/3", 0.2388], ["W", "1b", "1/3", "2/3", 0.7471], ["Te", "1a", 0, 0, 0.6759], ["Te", "1a", 0, 0, 0.8183], ["Se", "1a", 0, 0, 0.1763], ["Se", "1a", 0, 0, 0.3012], ["Se", "1b", "1/3", "2/3", 0.4232], ["Se", "1b", "1/3", "2/3", 0.5481], ["S", "1b", "1/3", "2/3", 0.057], ["S", "1b", "1/3", "2/3", 0.9429]], "relaxed_in": "r²SCAN+rVV10", "starting_structure": "a calculated one from the Alexandria database"}, "values": {"refractive_index_at_long_wavelengths": 3.66, "electronic_permittivity": 13.4, "refractive_index_at_589_nm": 4.28, "refractive_index_at_589_nm_by_polarisation": {"across c": 4.62, "along c": 3.53}, "birefringence_at_long_wavelengths": 0.788, "birefringence_at_589_nm": 1.087, "abbe_number": null, "onset_of_direct_absorption_at_1_per_μm_eV": 1.28, "onset_above_band_gap_eV": 1.09, "onset_of_direct_absorption_at_10_per_μm_eV": 1.75, "direct_absorption_at_589_nm_per_μm": 17, "efficiency_of_an_ideal_solar_cell_0.5_μm_thick_by_direct_absorption_percent": 0.5}, "ground_state": {"method": "r²SCAN+rVV10", "program": "dft", "energy_above_hull_meV_per_atom": 54, "magnetic_order": "none"}, "notes_on_the_results": {"notes": ["Spin–orbit coupling takes much of HSE06's gap, so this spectrum, which lacks it, may be far from the real one.", "Every transition is moved up by 0.16 eV, which makes the least direct gap 0.32 eV, as in HSE06. The band gap in HSE06 is 0.19 eV, and without phonons nothing is absorbed between the two.", "The transition across r²SCAN+rVV10's least direct gap, at K, is forbidden or nearly so: its Kane energy 2|p|²/m is under 0.01 eV. The first transition at that point whose mean Kane energy is 1 eV or more lies 1.35 eV higher.", "Direct absorption that is under 1 per μm, but can still matter in a thick piece, begins at the least direct gap of 0.32 eV.", "Some polarisation reaches 1 per μm at 1.27 eV, and at 1.73 eV all of them do, a spread of 0.46 eV. By axis, it is first reached at 1.27 eV across c and 1.73 eV along c.", "Up to 7 eV, the mean ε₂, smoothed by 0.1 eV, has peaks of 15 at 3.1 eV and 14 at 4.7 eV.", "Light of 589 nm lies above the direct gap, so the index there is the real part of a complex one, which we haven't tested and which can change fast with the wavelength. The mean index doesn't rise from 656 nm to 486, where it is 4.26 and 4.07, so it has no Abbe number.", "Sunlight (AM1.5G) offers 69.0 mA/cm² above the band gap of 0.19 eV, of which a film 500 nm thick on a mirror, with no reflection at its front, absorbs 37.3 by direct transitions. With only the radiative loss of a perfect absorber with that gap, a film's efficiency would be 0.5%.", "Spin–orbit coupling, which is left out, leaves little or no band gap, and may move the onsets too. A solar cell's efficiency could be far from this one.", "The onsets share the error of HSE06's gap. In our tests on 27 semiconductors to which it gave under 1 eV, HSE06 missed the measured gap by 0.2 eV on average.", "The remaining notes are on the crystal's structure and ground state.", "In r²SCAN+rVV10, a gap as narrow as this crystal's is often half the real one, or less.", "Spin–orbit coupling takes the ground state's density of states at the Fermi level from 0.00 to 0.03 per eV per atom."]}, "run_times": {"this_property": ["HSE06 single point with band energies, 2 runs (12 atoms, 64 k-points, bands at 4 k-points): 48 to 57 s each on 16 vCPUs (AMD EPYC).", "HSE06 single point (12 atoms, 64 k-points): 24 s on 16 vCPUs (AMD EPYC).", "r²SCAN+rVV10 single point with independent-particle optics (12 atoms, 338 k-points, 151 bands, k·p interpolation between the k-points): 36 s on 16 vCPUs (AMD EPYC).", "r²SCAN+rVV10 single point with independent-particle optics (12 atoms, 338 k-points, 1 k-point for the optics, 36 empty bands): 29 s on 16 vCPUs (AMD EPYC).", "Together these used 52 vCPU-minutes."]}}